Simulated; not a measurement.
{"formula": "Ba6Sr2Pt", "space_group": "Fm-3m", "property": "plasma frequency and Fermi velocity", "method": {"name": "r²SCAN", "program": "The DFT code and BoltzTraP2 26.3.1", "known_error": "In our tests on 28 metals, its plasma frequencies missed the measured ones by 13% in the median and were mostly too high, most of all in the magnets Fe and FeSn, at 1.7 and 2.6 times the measured."}, "notes": ["BoltzTraP2 interpolated the bands from 120 irreducible k-points. The sums over the Fermi surface are at 300 K, without spin–orbit coupling. The plasma frequency is Drude's, unscreened. All electrons are taken to have one mean free path λ, which isn't calculated. Correlations that make electrons heavier are left out.", "These are the figures of the magnetic order that is given, and can change much with that order.", "The remaining notes are on the crystal's structure and ground state.", "r²SCAN can give a metal moments that are too large, or that the real one lacks, and can choose the wrong order."], "caution": "The crystal's structure or ground state is in some doubt; see the notes after the results.", "structure": {"cell": {"a": 12.814}, "sites": [["Ba", "24e", 0.2433, 0, 0], ["Sr", "8c", 0.25, 0.25, 0.25], ["Pt", "4a", 0, 0, 0]], "relaxed_in": "r²SCAN", "starting_structure": "a calculated one from the Alexandria database"}, "values": {"plasma_frequency_eV": 1.99, "rms_fermi_velocity_1e5_m_per_s": 3.32, "resistivity_times_mean_free_path_1e-16_ohm_m2": 43.7, "spin_polarisation_of_current_percent": -12}, "ground_state": {"method": "r²SCAN", "program": "dft", "energy_above_hull_meV_per_atom": 9, "magnetic_order": "ferromagnetic", "kind_of_order_is_decided_in_this_method": false}, "notes_on_the_results": {"notes": ["The mean plasma frequency is 1.32 eV for the majority spin and 1.49 eV for the minority spin, which add in squares. In these sums the two spins have 0.38 and 0.43 states per eV and atom, with root-mean-square velocities of 3.22 and 3.41 × 10⁵ m/s. With one relaxation time, the current's spin polarisation is 12%, in favour of the minority spin.", "The remaining notes are on the crystal's structure and ground state.", "The magnetic order is undecided, since no order with opposed spins was tried."]}, "run_times": {"this_property": ["r²SCAN single point with band energies, 7 runs (9 atoms, 6×6×6 k-mesh, spin-polarised): from 19 s (bands at 10 k-points) to 66 s (bands at 320 k-points) on 16 vCPUs (AMD EPYC), summing to 5.0 min.", "BoltzTraP2, band interpolation and Boltzmann transport, 4 runs (9 atoms): from 3 s (14 bands, 10 irreducible k-points) to 4 s (15 bands, 47 irreducible k-points) on 4 vCPUs (AMD EPYC), summing to 14 s.", "Together these used 81 vCPU-minutes."]}}